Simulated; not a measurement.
{"formula": "Tb4Si3S12", "space_group": "P2_1/c", "property": "refractive index and optical absorption", "method": {"name": "r²SCAN by independent particles, moved to HSE06's gap, without excitons, local fields, phonons or spin–orbit coupling", "program": "our DFT code", "known_error": "We have no test with 4f electrons held in the core, and in our tests on 54 other crystals with direct gaps over 1.2 eV, it missed the refractive index measured below the gap by 3% on average."}, "notes": ["The 4f electrons of Tb are held in the core, so every transition from or to them is missing, and the real crystal can absorb light below these onsets.", "The onsets share the error of HSE06's gap. In our tests on six semiconductors with 4f electrons in the core, HSE06's gap was narrower than the measured one, mostly an edge of absorption, by 0.35 eV on average and by up to 0.6.", "The remaining notes are on the crystal's structure and ground state.", "Tb is calculated as trivalent, with its 4f electrons held in the core, so their moment and levels are left out. Its PAW file is pslibrary's, regenerated with an added f projector that was set by agreement with VASP.", "The gap in r²SCAN is usually too narrow, but the 4f levels that are left out, above all Pr's and Tb's, can really lie inside a wide gap, and make the real one narrower still."], "caution": "The crystal's structure or ground state is in some doubt; see the notes after the results.", "values": {"refractive_index_at_long_wavelengths": 2.33, "electronic_permittivity": 5.41, "refractive_index_at_589_nm": 2.43, "refractive_index_at_589_nm_by_polarisation": {"along b": 2.41, "at 44° from a": 2.42, "at 23° from c": 2.45}, "birefringence_at_long_wavelengths": 0.027, "birefringence_at_589_nm": 0.035, "abbe_number": 18, "onset_of_direct_absorption_at_1_per_μm_eV": 3.5, "onset_above_band_gap_eV": 0.21, "onset_of_direct_absorption_at_10_per_μm_eV": 4.19, "direct_absorption_at_589_nm_per_μm": 0, "efficiency_of_an_ideal_solar_cell_0.5_μm_thick_by_direct_absorption_percent": 1.3}, "structure": {"cell": {"a": 9.905, "b": 11.053, "c": 17.205, "beta": 110.94}, "sites": [["Tb", "4e", 0.0158, 0.0176, 0.1254], ["Tb", "4e", 0.1036, 0.6253, 0.1329], ["Tb", "4e", 0.3156, 0.6507, 0.9408], ["Tb", "4e", 0.4691, 0.2382, 0.2898], ["Si", "4e", 0.0249, 0.2152, 0.7334], ["Si", "4e", 0.2577, 0.6187, 0.56], ["Si", "4e", 0.3983, 0.0511, 0.6181], ["S", "4e", 0.0661, 0.5431, 0.8132], ["S", "4e", 0.0974, 0.741, 0.4867], ["S", "4e", 0.1071, 0.2117, 0.8639], ["S", "4e", 0.1574, 0.6651, 0.3129], ["S", "4e", 0.1871, 0.2215, 0.1913], ["S", "4e", 0.1838, 0.056, 0.0269], ["S", "4e", 0.1921, 0.0243, 0.5251], ["S", "4e", 0.2644, 0.6524, 0.6835], ["S", "4e", 0.3814, 0.5239, 0.2289], ["S", "4e", 0.4471, 0.0641, 0.4064], ["S", "4e", 0.4587, 0.6563, 0.5528], ["S", "4e", 0.4778, 0.2276, 0.6278]], "relaxed_in": "r²SCAN", "starting_structure": "a measured one from the Crystallography Open Database"}, "ground_state": {"method": "r²SCAN", "program": "our DFT code", "energy_above_hull_meV_per_atom": 0, "magnetic_order_without_4f_moments": "none"}, "notes_on_the_results": {"notes": ["Every transition is moved up by 0.60 eV, which makes the least direct gap 3.38 eV, as in HSE06. The band gap in HSE06 is 3.29 eV, and without phonons nothing is absorbed between the two.", "The transition across r²SCAN's least direct gap, at Γ, is forbidden or nearly so: its Kane energy 2|p|²/m is under 0.01 eV. The first transition at that point whose mean Kane energy is 1 eV or more lies 1.09 eV higher.", "The polarisations' onsets lie close together: their spread, from where one reaches 1 per μm to where all do, is 0.07 eV.", "Up to 10 eV, the mean ε₂, smoothed by 0.1 eV, has a peak of 8.5 at 7.5 eV.", "The remaining notes are on the crystal's structure and ground state.", "Learned potentials relaxed some other structures of this formula and put them higher, and DFT didn't calculate them, so one may still be lower."]}, "run_times": {"this_property": ["Our DFT code, HSE06 single point with band energies (76 atoms, 4 k-points, bands at 1 k-point): 21 min on 32 vCPUs (AMD EPYC).", "Our DFT code, r²SCAN single point with independent-particle optics (76 atoms, 12 k-points, 659 bands, k·p interpolation between the k-points): 4.7 min on 16 vCPUs (Intel Xeon).", "Our DFT code, r²SCAN single point with independent-particle optics (76 atoms, 12 k-points, 1 k-point for the optics, 224 empty bands): 67 s on 16 vCPUs (AMD EPYC).", "Together these used 13 vCPU-hours."]}}